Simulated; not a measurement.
{"step": "Co(acac)3* → Co(acac)2* + acac*", "abbreviations": {"acac": "acetylacetonate, C5H7O2"}, "face": "CoSi(100)", "about": "Part of a network of reactions for the thermal atomic layer deposition of CoSi on itself. The slab was cut from the crystal at rev-vdW-DF2's lattice (a = 4.419 Å), and is 7.5 Å thick, with its lowest 50% of atoms held and Co and Si outermost. In rev-vdW-DF2 it had the lowest surface energy, by only 1 to 3%, of 29 endings of 6 low-index faces that aren't polar, each in its smallest cell, at chemical potentials midway between those of the film's equilibria with its two neighbouring solids. In rev-vdW-DF2's tests of this slab with Cl, CO and an adatom, a finer k-mesh than the energies' moved an energy of adsorption by up to 0.008 eV (0.5%), a wider cell (where the site was the same) by 0.005 eV (0.3%), and more held layers by 0.01 eV (0.7%), where the percentages are of those energies' mean size. The clean slab has no moment in rev-vdW-DF2, but r²SCAN+rVV10 has a magnetic state that is 20 meV an atom lower, which isn't used.", "method": "Plane-wave PAW DFT in our DFT code. rev-vdW-DF2 made the structures and vibrations, from starts that learned potentials proposed, and r²SCAN+rVV10, optB88-vdW and RPBE are single points on those structures. optB88-vdW is close kin to rev-vdW-DF2, so their agreement shows little. RPBE has no dispersion, so it binds large fragments too weakly, to the slab and to each other. A star marks what is adsorbed. Energies are electronic, with no zero-point energy unless they say so. PET-MAD ran with D3 dispersion. The slab is Co64Si64, with its lowest 64 atoms held, in a cell of 1.56 nm² by 27.5 Å, with a dipole correction. Its k-mesh is 2×2 shifted for structures and 2×2 shifted for energies, which are extrapolated from a Gaussian smearing of 0.2 eV. Each energy had a search for lower electronic states. rev-vdW-DF2's also tested for a magnet, and the other methods have spin only where it found one. In a bond or a structure the slab's atoms are marked (s) and the layer's (l), and z is from the slab's highest atom under the layer alone. Atoms count as bonded within 1.22 times the sum of their covalent radii plus 0.1 Å, and hollows of different stacking aren't told apart. Wavenumbers are with the slab held still, so by the reduced mass the stretch of a bond to one of its atoms is too low, by up to about half where that atom is much the lighter. The layer is held still too, so the stretch of a heavy atom's bond to one of its light atoms can be several times too low. The layer's copies are spectators, and whatever the equation names is added to them. Every structure has that same count, which stay whole on the slab but are arranged anew, and its energy is taken against the layer alone, as its own search arranged it, which needn't be the lowest way. What is added can squeeze the spectators into the rest of a small cell, which can cost more than on a wide face at this coverage. Only a metal atom that is added, bare or in a complex, may bond to spectators, and not if one of its ligands is their like. Any other bond to one counts as another species, and so as another step. Whether such a layer would form, or last at a process's temperature, isn't tested here. Each reactant and product is at its lowest found, in a cell of its own with the whole layer. But Co(acac)3* was sought by landing the free molecule, so a lower form may lie behind a barrier. A path may pass through such a form, and the values still count from the given one.", "the_layer_alone_in_rev-vdW-DF2": {"copies_by_their_bonds": {"H to 1 Co": 8, "H to 1 Co and 1 Si": 8}}, "search": "The learned potential PET-MAD began 32 scans, tried tops in 64 further arrangements of the spectators, and refined the lowest. DFT tried 4 of its lowest paths, and a lower one may exist. Moves between sites, of the spectators too, are taken to be faster than the step.", "known_errors": ["Against 15 barriers of small molecules on Ru, Rh, Ir and NiAl, derived from measurements (three are those of functionals that match molecular beams, one of them RPBE), the mean absolute error was 0.41 eV (46% of the mean size) in rev-vdW-DF2, 0.50 (55%) in r²SCAN+rVV10, 0.35 (39%) in optB88-vdW and 0.16 (18%) in RPBE. On average rev-vdW-DF2 put the 7 from the gas 0.56 eV (77%) too low, the 5 splittings on the surface 0.29 eV (31%) too low and the 3 recombinations 0.28 eV (22%) too high. In rev-vdW-DF2, 29 differences between them of over 0.2 eV (0.87 on average) were 58% off, and 86% had the right sign. So rev-vdW-DF2 missed our pass mark (0.2 eV and 25%, with differences under 50% off and 85% right in sign). RPBE met it. Trends between faces are barely tested. No measured case had a halogen, a precursor or a large ligand, or was on Mo or a silicide.", "In all 26 whole reactions that were checked against tabulated enthalpies (of metal halides, carbonyls and RuO₄), all four methods put the way from the gaseous precursor to the film too far uphill, by a mean 1.6 to 1.9 eV a molecule (47% to 57% of the mean size). Their spread doesn't show this error, and how it's shared among the steps is unknown.", "That check is of clean faces. Among spectators only two values were checked, water's binding among O on Ru and CO's barrier to burning among O on Rh (with 0.44 of a layer, against the measured 0.5), and the mean absolute error was 0.18 eV (20% of the mean size) in rev-vdW-DF2, 0.33 (37%) in r²SCAN+rVV10, 0.18 (21%) in optB88-vdW and 0.27 (30%) in RPBE. These are too few for a pass.", "A lower arrangement may exist. A fragment that is no step's reactant has seldom had such a start.", "Of 161 random states and tops on covered faces, a search twice as long from another seed found one lower by over 0.1 eV for 29 (18%), by 1.12 eV at most, and only a higher one for 25. It found one for 1 of the 2 that had none.", "In 14 random cases with no spin in the narrower cells, VASP's r²SCAN+rVV10 gave the saddles' heights over their two ends within 0.008 eV of this program's on average (1.0% of their mean size), and 0.04 eV at worst."], "outcome": "On the lowest proposed path DFT couldn't converge this step's saddle, so the barrier is only an estimate, which may be too high or too low. The top is no stationary point: DFT relaxed it with its reacting coordinates held where PET-MAD's path was highest, and with springs on any other bond within the adsorbate that was about to part. ", "in_rev-vdW-DF2": {"apart": {"Co(acac)3*": "it lies clear of the slab", "Co(acac)2*": "Co to 1 Si; O to 1 Co; C to 1 Co"}, "at_the_top": {"bonds_to_the_slab_Å": {"C8–Co(s)": [2.06], "C10–Co(s)": [2.1], "O15–Si(s)": [1.74], "O29–Co(s)": [2.01]}, "own_bonds_Å": {"C2–C6": 1.52, "C6–O7": 1.23, "C6–C8": 1.46, "C8–C10": 1.44, "C10–C11": 1.51, "Co1–O15": 2.11, "C10–O15": 1.42, "C16–C20": 1.5, "Co1–O21": 1.94, "C20–O21": 1.27, "C20–C22": 1.43, "C22–C24": 1.39, "C24–C25": 1.49, "Co1–O29": 1.93, "C24–O29": 1.34, "C30–C34": 1.51, "Co1–O35": 1.85, "C34–O35": 1.29, "C34–C36": 1.4, "C36–C38": 1.4, "C38–C39": 1.5, "Co1–O43": 1.85, "C38–O43": 1.28}, "bader_charge_e": -1.05, "bader_charges_e": {"Co1": 1.23, "C2": -0.01, "C6": 0.94, "O7": -1.12, "C8": -0.14, "C10": 0.34, "C11": 0.02, "O15": -1.28, "C16": 0.01, "C20": 0.79, "O21": -1.07, "C22": -0.07, "C24": 0.59, "C25": 0.01, "O29": -1.1, "C30": 0.02, "C34": 0.72, "O35": -1.08, "C36": -0.05, "C38": 0.74, "C39": 0.02, "O43": -1.07}, "work_function_eV": {"the_layer_alone": 4.95, "with_it": 3.81}, "moment_of_the_cell_μB": 1.04, "wavenumbers_cm-1": "33 42 47 57 68 76 90 95 97 100 108 112 116 122 142 150 157 162 164 167 179 188 195 212 215 231 242 249 255 263 275 289 325 343 362 368 391 413 426 438 448 460 489 508 527 544 569 602 617 640 645 646 661 679 749 766 787 867 893 917 928 934 939 940 980 982 990 992 1000 1002 1007 1008 1011 1013 1018 1092 1143 1171 1172 1234 1259 1275 1316 1320 1329 1337 1344 1347 1349 1380 1394 1398 1400 1402 1413 1414 1417 1417 1420 1421 1428 1436 1439 1463 1510 1514 1539 1625 2910 2928 2936 2937 2944 2946 2975 2983 2995 2999 3004 3007 3011 3026 3040 3043 3048 3057 3061 3090 3107", "to_the_nearest_spectators_Å": ["H13–H(l) 1.95", "O7–H(l) 2.11", "H28–H(l) 2.15"]}}, "notes": ["On the clean face's lowest proposed path DFT found no saddle, as it only rises towards the products, so there is no top to compare.", "Co(acac)3* is bound differently on the clean face (C to 1 Co (×2); O to 1 Si; O to 1 Co), so the two faces' values are of unlike states.", "In RPBE the reactant lies above the free molecule at this structure, so barriers and rates from that state mean little there."], "doubts": ["Some of these results are doubtful; see the notes after them."], "notes_on_the_results": {"doubts": ["The top has a moment, but r²SCAN+rVV10 would make the whole slab a magnet. So that method ran without spin, and its energy includes rev-vdW-DF2's change with spin, of -0.28 eV."]}, "run_times": ["a search for a fragment's layers with the learned potential PET-MAD (165 atoms): 6,448 s on 16 vCPUs (Intel Xeon).", "anneals by molecular dynamics, and relaxations with a learned potential, and not DFT (144 atoms): 47 s on one shared H100.", "relaxations with a learned potential, and not DFT (144 atoms): 1 s on one shared H100.", "rev-vdW-DF2 relaxation of a slab in our DFT code, 4 runs (144 atoms): 123 to 362 s each on 16 vCPUs (AMD EPYC, Intel Xeon).", "rev-vdW-DF2 single point on a slab in our DFT code, with a search for lower electronic states, 5 runs (144 to 187 atoms): 45 to 1,797 s each on 16 vCPUs (AMD EPYC, Intel Xeon).", "a search for a fragment's poses with the learned potential PET-MAD (171 atoms): 3,131 s on 16 vCPUs (AMD EPYC).", "a search for a step's saddles with the learned potential PET-MAD, 2 runs (171 to 187 atoms): 5,072 to 11,381 s each on 16 vCPUs (AMD EPYC).", "a search for a fragment's poses among spectators with the learned potential PET-MAD (187 atoms): 1,911 s on 16 vCPUs (AMD EPYC).", "rev-vdW-DF2 search for a saddle and its ends in our DFT code, with the learned potential PET-MAD choosing the steps (187 atoms): 37,273 s on 16 vCPUs (Intel Xeon).", "r²SCAN+rVV10 single point on a slab in our DFT code, with a search for lower electronic states, 2 runs (144 to 187 atoms): 218 to 715 s each on 16 vCPUs (AMD EPYC, Intel Xeon).", "optB88-vdW single point on a slab in our DFT code, with a search for lower electronic states, 2 runs (144 to 187 atoms): 55 to 1,767 s each on 16 vCPUs (AMD EPYC).", "RPBE single point on a slab in our DFT code, with a search for lower electronic states, 2 runs (144 to 187 atoms): 41 to 3,672 s each on 16 vCPUs (AMD EPYC, Intel Xeon).", "rev-vdW-DF2 force constants of an adsorbate by finite differences in our DFT code, 8 runs (187 atoms): 2,263 to 5,867 s each on 16 vCPUs (Intel Xeon)."]}